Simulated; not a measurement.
{"material": "amorphous Ta₀.₉Hf₀.₁O₂.₄₅ on Si₃Ge", "family": "amorphous insulators on silicon, germanium and other cubic channels", "design": {"channel": "Si3Ge", "host": "Ta", "guest": "Hf", "share": 0.1, "nitrogen": 0}, "what": "one periodic stack of amorphous Ta₀.₉Hf₀.₁O₂.₄₅ and Si₃Ge(001), with two interfaces", "formula": "Hf3Ta28Ge24O92Si64", "method": "A stack is periodic, with two abrupt interfaces on Si₃Ge(001), and has no native oxide, interlayer, hydrogen or fixed charge. The insulator has just enough extra anions to take the electrons of the faces' cut bonds. The channel is an unstrained, ordered cell of eight atoms, and not a random alloy. The insulator was melted and quenched between the faces by the learned potential PET-MAD, with every mass set to 25 u, under restraints that keep the channel whole, its back bonds free of anions, the anions apart and the film unpolarised. Then r²SCAN relaxed it for up to about eight steps at one k-point, with the channel's inner planes held, and lined up the two sides by the potentials at their atoms. The insulator's edges are medians over 6 cells of the glass alone, which PET-MAD quenched and r²SCAN relaxed. They are from PBE0 with 1/ε∞ of exact exchange, in one snapshot of PET-MAD's zero-point and 300 K vibrations. The channel's edges are HSE06's at r²SCAN's lattice, with the valence edge raised as spin–orbit coupling raises r²SCAN's. The code is our DFT code, but for the channel's lattice and spin–orbit shift and the glass's ε∞, which are VASP's.", "check_against_measurements": {"summary": "This method failed its check, against internal photoemission from one group on 12 channels and photoemission from seven groups on silicon. Between channels, a change in the insulator's conduction edge over the channel's valence edge was 0.68 eV off (root mean square), where 0.5 was allowed and predicting no change gives 0.70. A change of insulator was 0.69 eV off for electrons, against 0.64, and 0.87 for holes, against 0.92. Without silica, both were about twice as far off as predicting no change. Against internal photoemission, the conduction edges of insulators other than silica lay 0.5 eV too low on silicon, on average, and 0.5 eV too high on germanium. Barriers for holes were 0.7 eV too high on average, and Al₂O₃'s and HfO₂'s on silicon 0.9 to 2.3 eV too high. Nine of the alloy channels weren't compared, SiGe among them. The channel's gap, which the barrier for electrons subtracts, is unchecked, as are the density, the permittivity and the bonds.", "properties": {}}, "caveats": ["The potential feels no long-range field, and it sets where the ions near the interface end up, and so the interface's dipole. Melting eight pairs again in r²SCAN moved their mean barriers by up to 0.7 eV, and the standard errors leave that out.", "A stack has a gap if r²SCAN gives it over 0.3 eV at its one k-point. The others are averaged in, and the mean is unsound if they are the majority.", "By our own rule, a cell is partly crystallised if its cations' strongest Bragg peak is over half a perfect crystal's. Glassy ones have 0.15 to 0.4 of it, and some lie between.", "The hybrid's gaps of these glasses can miss those of real films by about 2 eV either way. Silica's is 9.9 eV against a measured 8.9 (Afanas'ev and Stesmans, 2000)."], "against_photoemission": "This very pair wasn't compared. In the check's Ta₂O₅ on Si, the barrier for holes is 0.53 eV above one group's measured value. This design may miss by another amount.", "this_stack": {"electron_barrier_ev": 1.155, "hole_barrier_ev": 3.558, "r2scan_gap_at_one_k_point_ev": 1.14}, "mean_of_all_stacks": {"electron_barrier_ev": 0.896, "hole_barrier_ev": 3.814, "percent_with_a_gap": 100.0}, "partly_crystallised": false, "strongest_bragg_peak_of_the_cations": 0.253, "mean_atom_of_the_channel_faces": {"bonds_to_insulator_anions": 2.0, "bonds_to_insulator_cations": 0.0, "bonds_along_the_face": 0.0, "share_with_under_four_bonds": 0.0}, "largest_force_left_ev_angstrom": 0.079, "quench_ps": 14.4, "structure_from_learned_potential": {"lattice_angstrom": [[10.99, 0.0, 0.0], [0.0, 10.99, 0.0], [0.0, 0.0, 31.109]], "sites_fractional": [["Si", 0.9639, 0.9912, 0.4448], ["Si", 0.281, 0.2582, 0.445], ["Si", 0.9734, 0.4755, 0.4378], ["Si", 0.2669, 0.7672, 0.4446], ["Si", 0.4694, 0.9766, 0.4402], ["Si", 0.7783, 0.2616, 0.4407], ["Si", 0.4717, 0.4759, 0.4464], ["Si", 0.7712, 0.774, 0.4447], ["Ge", 0.1249, 0.3617, 0.4012], ["Si", 0.3769, 0.1245, 0.3961], ["Ge", 0.117, 0.8761, 0.4035], ["Si", 0.3739, 0.6235, 0.4008], ["Ge", 0.6194, 0.3693, 0.4028], ["Si", 0.8751, 0.1244, 0.3942], ["Ge", 0.6221, 0.87, 0.4004], ["Si", 0.8715, 0.6273, 0.3986], ["Si", 0.0022, 0.2465, 0.3525], ["Ge", 0.2438, 0.9983, 0.3545], ["Si", 0.9995, 0.7502, 0.355], ["Ge", 0.2476, 0.4982, 0.3553], ["Si", 0.5019, 0.249, 0.3536], ["Ge", 0.7449, 0.9987, 0.353], ["Si", 0.4977, 0.7447, 0.3546], ["Ge", 0.7439, 0.4993, 0.355], ["Si", 0.1236, 0.1264, 0.3091], ["Si", 0.3764, 0.3736, 0.3091], ["Si", 0.1236, 0.6264, 0.3091], ["Si", 0.3764, 0.8736, 0.3091], ["Si", 0.6236, 0.1264, 0.3091], ["Si", 0.8764, 0.3736, 0.3091], ["Si", 0.6236, 0.6264, 0.3091], ["Si", 0.8764, 0.8736, 0.3091], ["Si", 0.9986, 0.0014, 0.2659], ["Si", 0.2514, 0.2486, 0.2659], ["Si", 0.9986, 0.5014, 0.2659], ["Si", 0.2514, 0.7486, 0.2659], ["Si", 0.4986, 0.0014, 0.2659], ["Si", 0.7514, 0.2486, 0.2659], ["Si", 0.4986, 0.5014, 0.2659], ["Si", 0.7514, 0.7486, 0.2659], ["Ge", 0.1236, 0.3736, 0.2218], ["Si", 0.3764, 0.1264, 0.2218], ["Ge", 0.1236, 0.8736, 0.2218], ["Si", 0.3764, 0.6264, 0.2218], ["Ge", 0.6236, 0.3736, 0.2218], ["Si", 0.8764, 0.1264, 0.2218], ["Ge", 0.6236, 0.8736, 0.2218], ["Si", 0.8764, 0.6264, 0.2218], ["Si", 0.9986, 0.2486, 0.1766], ["Ge", 0.2514, 0.0014, 0.1766], ["Si", 0.9986, 0.7486, 0.1766], ["Ge", 0.2514, 0.5014, 0.1766], ["Si", 0.4986, 0.2486, 0.1766], ["Ge", 0.7514, 0.0014, 0.1766], ["Si", 0.4986, 0.7486, 0.1766], ["Ge", 0.7514, 0.5014, 0.1766], ["Si", 0.1236, 0.1264, 0.1325], ["Si", 0.3764, 0.3736, 0.1325], ["Si", 0.1236, 0.6264, 0.1325], ["Si", 0.3764, 0.8736, 0.1325], ["Si", 0.6236, 0.1264, 0.1325], ["Si", 0.8764, 0.3736, 0.1325], ["Si", 0.6236, 0.6264, 0.1325], ["Si", 0.8764, 0.8736, 0.1325], ["Si", 0.9964, 0.0068, 0.0898], ["Si", 0.249, 0.2541, 0.0881], ["Si", 0.9956, 0.5023, 0.0914], ["Si", 0.2534, 0.749, 0.0912], ["Si", 0.5007, 0.0056, 0.0888], ["Si", 0.7556, 0.2429, 0.0881], ["Si", 0.498, 0.5001, 0.088], ["Si", 0.7479, 0.7503, 0.0905], ["Ge", 0.1155, 0.3806, 0.0457], ["Si", 0.3819, 0.1373, 0.0452], ["Ge", 0.1228, 0.8758, 0.0509], ["Si", 0.3763, 0.6324, 0.0451], ["Ge", 0.6248, 0.3671, 0.0465], ["Si", 0.8836, 0.125, 0.0404], ["Ge", 0.633, 0.8797, 0.0454], ["Si", 0.8734, 0.6272, 0.0488], ["Si", 0.9791, 0.2797, 0.9982], ["Ge", 0.2649, 0.9885, 0.0074], ["Si", 1.0, 0.7512, 0.0087], ["Ge", 0.2078, 0.5465, 0.0047], ["Si", 0.5135, 0.2454, 0.9982], ["Ge", 0.7944, 0.9598, 0.9957], ["Si", 0.4809, 0.782, 0.0055], ["Ge", 0.7648, 0.486, 0.0031], ["O", 0.2158, 0.7077, 0.4878], ["Ta", 0.3679, 0.0773, 0.5252], ["O", 0.4783, 0.5407, 0.9198], ["O", 0.2602, 0.1875, 0.7595], ["O", 0.8704, 0.4298, 0.6257], ["O", 0.8836, 0.1674, 0.6591], ["O", 0.4645, 0.5783, 0.7846], ["O", 0.7635, 0.1826, 0.4845], ["O", 0.7287, 0.5112, 0.5423], ["O", 0.2957, 0.3787, 0.6333], ["O", 0.7746, 0.9047, 0.6237], ["O", 0.6062, 0.8285, 0.6867], ["O", 0.8443, 0.9665, 0.7956], ["Ta", 0.3619, 0.4039, 0.918], ["O", 0.7218, 0.2165, 0.815], ["Ta", 0.8064, 0.8565, 0.8617], ["O", 0.7192, 0.342, 0.7103], ["O", 0.4983, 0.0425, 0.4884], ["Ta", 0.4238, 0.1548, 0.745], ["O", 0.9855, 0.5477, 0.56], ["O", 0.0017, 0.7965, 0.7814], ["O", 0.7459, 0.1208, 0.7356], ["O", 0.7147, 0.5439, 0.9527], ["O", 0.4672, 0.0207, 0.908], ["Ta", 0.1743, 0.1528, 0.8134], ["Ta", 0.9657, 0.5341, 0.6646], ["Ta", 0.3347, 0.7725, 0.5822], ["O", 0.7382, 0.606, 0.7576], ["O", 0.9717, 0.8765, 0.8692], ["O", 0.2324, 0.5738, 0.7166], ["O", 0.3845, 0.7497, 0.7277], ["Ta", 0.901, 0.6492, 0.7725], ["Ta", 0.3038, 0.6246, 0.7688], ["O", 0.2343, 0.9016, 0.8756], ["O", 0.5394, 0.0262, 0.7699], ["Ta", 0.8914, 0.173, 0.5296], ["O", 0.4423, 0.4788, 0.6943], ["O", 0.9593, 0.5247, 0.8043], ["O", 0.3169, 0.9349, 0.5504], ["O", 0.0918, 0.9497, 0.6363], ["Ta", 0.2329, 0.9715, 0.6676], ["O", 0.1233, 0.5448, 0.6449], ["Ta", 0.2969, 0.5299, 0.6614], ["O", 0.6609, 0.4722, 0.8267], ["Ta", 0.9919, 0.9632, 0.7493], ["O", 0.2219, 0.4338, 0.8809], ["O", 0.6534, 0.7054, 0.5843], ["O", 0.9809, 0.143, 0.7468], ["Ta", 0.2934, 0.0679, 0.901], ["O", 0.5785, 0.6819, 0.8602], ["Ta", 0.7067, 0.0685, 0.7896], ["O", 0.1466, 0.9466, 0.7209], ["Ta", 0.8689, 0.2418, 0.7108], ["O", 0.3861, 0.997, 0.714], ["O", 0.0987, 0.6632, 0.8602], ["Ta", 0.1304, 0.5903, 0.5274], ["O", 0.8847, 0.672, 0.6437], ["O", 0.2552, 0.4846, 0.9567], ["O", 0.7903, 0.7304, 0.821], ["O", 0.2645, 0.171, 0.4894], ["Hf", 0.4048, 0.2434, 0.6307], ["O", 0.3679, 0.6421, 0.6252], ["O", 0.9603, 0.3848, 0.7024], ["O", 0.0386, 0.5402, 0.4773], ["O", 0.3745, 0.3674, 0.4591], ["Ta", 0.6192, 0.6383, 0.8032], ["O", 0.4433, 0.379, 0.8613], ["Ta", 0.5024, 0.8648, 0.7304], ["O", 0.1072, 0.9957, 0.8051], ["O", 0.1263, 0.1213, 0.8783], ["O", 0.9682, 0.6197, 0.719], ["O", 0.8681, 0.8804, 0.4581], ["O", 0.8728, 0.3755, 0.9861], ["Ta", 0.6005, 0.4255, 0.6776], ["O", 0.0787, 0.2914, 0.8286], ["O", 0.9074, 0.9321, 0.7007], ["O", 0.3379, 0.872, 0.6346], ["O", 0.6666, 0.5709, 0.6647], ["Ta", 0.5823, 0.3259, 0.8342], ["O", 0.5274, 0.5361, 0.4897], ["O", 0.5815, 0.7971, 0.779], ["O", 0.8698, 0.3764, 0.4532], ["O", 0.6145, 0.2347, 0.887], ["O", 0.0964, 0.6584, 0.9856], ["Hf", 0.7183, 0.7434, 0.6412], ["O", 0.5625, 0.3425, 0.6276], ["O", 0.9885, 0.0738, 0.487], ["O", 0.2346, 0.4758, 0.5377], ["O", 0.7546, 0.7608, 0.9063], ["O", 0.3217, 0.2288, 0.9173], ["Ta", 0.8634, 0.4228, 0.5659], ["O", 0.375, 0.8762, 0.9941], ["Ta", 0.6158, 0.6392, 0.53], ["O", 0.7787, 0.2679, 0.5637], ["O", 0.8633, 0.1747, 0.8905], ["O", 0.183, 0.7173, 0.5713], ["O", 0.9232, 0.0631, 0.5732], ["O", 0.9765, 0.4202, 0.8864], ["Ta", 0.6249, 0.0828, 0.9127], ["O", 0.4187, 0.1699, 0.5707], ["O", 0.9846, 0.3139, 0.536], ["O", 0.5018, 0.2654, 0.7831], ["Ta", 0.6121, 0.6448, 0.9199], ["O", 0.2453, 0.7597, 0.7996], ["O", 0.2248, 0.0253, 0.9544], ["Ta", 0.126, 0.8268, 0.8398], ["O", 0.2731, 0.1269, 0.651], ["O", 0.6858, 0.9899, 0.8581], ["Hf", 0.9152, 0.0012, 0.6338], ["O", 0.5935, 0.148, 0.9709], ["O", 0.4537, 0.714, 0.5441], ["Ta", 0.095, 0.492, 0.8475], ["O", 0.4675, 0.2269, 0.694], ["O", 0.9101, 0.8456, 0.9834], ["O", 0.4535, 0.3482, 0.9691], ["O", 0.5475, 0.7522, 0.9599], ["O", 0.7482, 0.9892, 0.9422], ["O", 0.2124, 0.5114, 0.7997], ["O", 0.3244, 0.1206, 0.8377], ["Ta", 0.0039, 0.2488, 0.8929], ["O", 0.0419, 0.2391, 0.9535], ["O", 0.3649, 0.8785, 0.4562], ["O", 0.7042, 0.7304, 0.4898]]}, "structure_after_r2scan": {"lattice_angstrom": [[10.99, 0.0, 0.0], [0.0, 10.99, 0.0], [0.0, 0.0, 31.109]], "sites_fractional": [["Si", 0.9642, 0.9896, 0.4419], ["Si", 0.2813, 0.2573, 0.4428], ["Si", 0.9715, 0.4766, 0.4358], ["Si", 0.2663, 0.766, 0.4419], ["Si", 0.4691, 0.9761, 0.4378], ["Si", 0.7788, 0.2617, 0.4384], ["Si", 0.4708, 0.4758, 0.4438], ["Si", 0.7711, 0.7735, 0.4423], ["Ge", 0.1238, 0.361, 0.4011], ["Si", 0.3767, 0.1242, 0.3944], ["Ge", 0.1168, 0.8752, 0.4024], ["Si", 0.3737, 0.6232, 0.3996], ["Ge", 0.6189, 0.3686, 0.402], ["Si", 0.8757, 0.1248, 0.3928], ["Ge", 0.622, 0.8703, 0.3994], ["Si", 0.8706, 0.6269, 0.3969], ["Si", 0.0028, 0.2468, 0.3517], ["Ge", 0.2435, 0.9975, 0.3534], ["Si", 0.9988, 0.75, 0.3539], ["Ge", 0.2473, 0.4973, 0.3547], ["Si", 0.5018, 0.2491, 0.3526], ["Ge", 0.7453, 0.9988, 0.3521], ["Si", 0.4976, 0.7443, 0.3538], ["Ge", 0.7438, 0.4985, 0.354], ["Si", 0.1236, 0.1264, 0.3091], ["Si", 0.3764, 0.3736, 0.3091], ["Si", 0.1236, 0.6264, 0.3091], ["Si", 0.3764, 0.8736, 0.3091], ["Si", 0.6236, 0.1264, 0.3091], ["Si", 0.8764, 0.3736, 0.3091], ["Si", 0.6236, 0.6264, 0.3091], ["Si", 0.8764, 0.8736, 0.3091], ["Si", 0.9986, 0.0014, 0.2659], ["Si", 0.2514, 0.2486, 0.2659], ["Si", 0.9986, 0.5014, 0.2659], ["Si", 0.2514, 0.7486, 0.2659], ["Si", 0.4986, 0.0014, 0.2659], ["Si", 0.7514, 0.2486, 0.2659], ["Si", 0.4986, 0.5014, 0.2659], ["Si", 0.7514, 0.7486, 0.2659], ["Ge", 0.1236, 0.3736, 0.2218], ["Si", 0.3764, 0.1264, 0.2218], ["Ge", 0.1236, 0.8736, 0.2218], ["Si", 0.3764, 0.6264, 0.2218], ["Ge", 0.6236, 0.3736, 0.2218], ["Si", 0.8764, 0.1264, 0.2218], ["Ge", 0.6236, 0.8736, 0.2218], ["Si", 0.8764, 0.6264, 0.2218], ["Si", 0.9986, 0.2486, 0.1766], ["Ge", 0.2514, 0.0014, 0.1766], ["Si", 0.9986, 0.7486, 0.1766], ["Ge", 0.2514, 0.5014, 0.1766], ["Si", 0.4986, 0.2486, 0.1766], ["Ge", 0.7514, 0.0014, 0.1766], ["Si", 0.4986, 0.7486, 0.1766], ["Ge", 0.7514, 0.5014, 0.1766], ["Si", 0.1236, 0.1264, 0.1325], ["Si", 0.3764, 0.3736, 0.1325], ["Si", 0.1236, 0.6264, 0.1325], ["Si", 0.3764, 0.8736, 0.1325], ["Si", 0.6236, 0.1264, 0.1325], ["Si", 0.8764, 0.3736, 0.1325], ["Si", 0.6236, 0.6264, 0.1325], ["Si", 0.8764, 0.8736, 0.1325], ["Si", 0.9986, 0.0049, 0.0895], ["Si", 0.2503, 0.2532, 0.0877], ["Si", 0.9989, 0.4992, 0.0907], ["Si", 0.2535, 0.7493, 0.0909], ["Si", 0.503, 0.0033, 0.0885], ["Si", 0.7552, 0.2433, 0.0878], ["Si", 0.4984, 0.4993, 0.0878], ["Si", 0.7492, 0.7486, 0.0902], ["Ge", 0.1198, 0.3796, 0.0432], ["Si", 0.382, 0.1337, 0.0447], ["Ge", 0.1239, 0.8746, 0.0493], ["Si", 0.3752, 0.6309, 0.0446], ["Ge", 0.6256, 0.3684, 0.0449], ["Si", 0.8846, 0.1239, 0.0401], ["Ge", 0.6336, 0.8762, 0.044], ["Si", 0.8765, 0.6259, 0.0486], ["Si", 0.9798, 0.2772, 0.9976], ["Ge", 0.2681, 0.985, 0.0062], ["Si", 0.0004, 0.7496, 0.0074], ["Ge", 0.2091, 0.5486, 0.0022], ["Si", 0.5111, 0.2439, 0.9983], ["Ge", 0.7964, 0.9589, 0.9956], ["Si", 0.4796, 0.7789, 0.0048], ["Ge", 0.7708, 0.4852, 0.0028], ["O", 0.2149, 0.7088, 0.4856], ["Ta", 0.3697, 0.0769, 0.5229], ["O", 0.4905, 0.5315, 0.917], ["O", 0.2618, 0.1828, 0.7566], ["O", 0.8684, 0.4232, 0.623], ["O", 0.8783, 0.1589, 0.6572], ["O", 0.4666, 0.581, 0.7824], ["O", 0.7647, 0.1799, 0.4817], ["O", 0.7296, 0.5092, 0.5391], ["O", 0.2956, 0.3758, 0.6293], ["O", 0.7813, 0.8939, 0.6194], ["O", 0.6106, 0.8268, 0.6839], ["O", 0.8447, 0.9618, 0.7932], ["Ta", 0.3662, 0.4037, 0.9169], ["O", 0.7229, 0.2134, 0.8117], ["Ta", 0.8086, 0.8556, 0.8598], ["O", 0.7159, 0.3337, 0.7082], ["O", 0.4991, 0.0414, 0.4859], ["Ta", 0.4254, 0.1537, 0.7424], ["O", 0.9852, 0.5433, 0.5577], ["O", 0.0034, 0.792, 0.7781], ["O", 0.7431, 0.1111, 0.7337], ["O", 0.724, 0.5448, 0.9516], ["O", 0.4688, 0.0179, 0.9055], ["Ta", 0.1781, 0.1489, 0.8113], ["Ta", 0.9634, 0.5256, 0.6628], ["Ta", 0.3326, 0.7726, 0.5788], ["O", 0.7393, 0.6026, 0.7565], ["O", 0.9748, 0.8734, 0.8659], ["O", 0.2311, 0.5805, 0.7127], ["O", 0.3898, 0.7498, 0.7253], ["Ta", 0.9027, 0.6433, 0.7712], ["Ta", 0.3048, 0.6239, 0.7653], ["O", 0.2384, 0.8985, 0.8728], ["O", 0.5376, 0.0242, 0.7681], ["Ta", 0.8923, 0.1691, 0.5269], ["O", 0.4382, 0.4777, 0.6923], ["O", 0.9613, 0.5174, 0.8021], ["O", 0.3162, 0.9342, 0.5474], ["O", 0.0949, 0.9485, 0.6336], ["Ta", 0.2361, 0.9701, 0.6651], ["O", 0.1205, 0.5364, 0.6425], ["Ta", 0.2949, 0.5272, 0.6582], ["O", 0.6615, 0.4698, 0.824], ["Ta", 0.9934, 0.9562, 0.747], ["O", 0.2281, 0.4344, 0.8782], ["O", 0.6502, 0.6991, 0.5827], ["O", 0.9789, 0.1359, 0.7446], ["Ta", 0.2957, 0.0661, 0.8997], ["O", 0.5831, 0.6814, 0.859], ["Ta", 0.7056, 0.0629, 0.7887], ["O", 0.1483, 0.9454, 0.7182], ["Ta", 0.8654, 0.2329, 0.7091], ["O", 0.3921, 0.997, 0.71], ["O", 0.1035, 0.6597, 0.8568], ["Ta", 0.129, 0.5902, 0.5246], ["O", 0.8834, 0.6635, 0.6415], ["O", 0.2608, 0.4946, 0.9528], ["O", 0.7943, 0.7269, 0.8198], ["O", 0.2654, 0.1704, 0.4874], ["Hf", 0.4059, 0.2423, 0.6275], ["O", 0.3633, 0.638, 0.6213], ["O", 0.957, 0.3756, 0.6997], ["O", 0.0319, 0.5478, 0.475], ["O", 0.3738, 0.3676, 0.4564], ["Ta", 0.6204, 0.6387, 0.8021], ["O", 0.4446, 0.3735, 0.859], ["Ta", 0.5073, 0.8643, 0.7279], ["O", 0.1107, 0.9909, 0.8025], ["O", 0.1297, 0.118, 0.8758], ["O", 0.9659, 0.6111, 0.7172], ["O", 0.8678, 0.88, 0.4556], ["O", 0.874, 0.3723, 0.9839], ["Ta", 0.5965, 0.4199, 0.6765], ["O", 0.0867, 0.2903, 0.8262], ["O", 0.9105, 0.9231, 0.6982], ["O", 0.3385, 0.8689, 0.6319], ["O", 0.6654, 0.5643, 0.6634], ["Ta", 0.5834, 0.3234, 0.8319], ["O", 0.5264, 0.5347, 0.4876], ["O", 0.5881, 0.7978, 0.7766], ["O", 0.8677, 0.3777, 0.4517], ["O", 0.6189, 0.2308, 0.8844], ["O", 0.0958, 0.658, 0.9829], ["Hf", 0.7182, 0.7369, 0.6387], ["O", 0.5622, 0.344, 0.6252], ["O", 0.9902, 0.0712, 0.4845], ["O", 0.2337, 0.4749, 0.5323], ["O", 0.7576, 0.7616, 0.9048], ["O", 0.323, 0.2277, 0.9144], ["Ta", 0.8628, 0.4193, 0.5632], ["O", 0.3782, 0.8751, 0.9902], ["Ta", 0.6155, 0.6363, 0.5273], ["O", 0.7781, 0.2652, 0.5602], ["O", 0.8688, 0.1722, 0.8865], ["O", 0.1801, 0.7171, 0.5688], ["O", 0.9244, 0.0612, 0.5716], ["O", 0.9824, 0.417, 0.8842], ["Ta", 0.6255, 0.0819, 0.9124], ["O", 0.4243, 0.1672, 0.5684], ["O", 0.9847, 0.31, 0.5328], ["O", 0.5025, 0.2648, 0.7804], ["Ta", 0.6188, 0.6425, 0.9194], ["O", 0.245, 0.7587, 0.7956], ["O", 0.2274, 0.0233, 0.9526], ["Ta", 0.1294, 0.825, 0.8375], ["O", 0.2751, 0.1252, 0.648], ["O", 0.6874, 0.9884, 0.8559], ["Hf", 0.9169, 0.9952, 0.6312], ["O", 0.5907, 0.1499, 0.9688], ["O", 0.4526, 0.7136, 0.5415], ["Ta", 0.0999, 0.488, 0.8451], ["O", 0.4687, 0.2291, 0.6914], ["O", 0.9097, 0.8438, 0.9819], ["O", 0.4466, 0.3448, 0.969], ["O", 0.5471, 0.7434, 0.9595], ["O", 0.7498, 0.9901, 0.9413], ["O", 0.2149, 0.5096, 0.796], ["O", 0.3277, 0.1157, 0.8351], ["Ta", 0.0086, 0.2455, 0.8917], ["O", 0.042, 0.2356, 0.9524], ["O", 0.365, 0.877, 0.4531], ["O", 0.7035, 0.7295, 0.4876]]}, "definitions": "The barrier for holes is the channel's valence edge less the insulator's, and that for electrons is the insulator's conduction edge less the channel's. By our own rule, the glass's valence edge passes over one filled level for every 20 anions, which in oxides usually puts it 0.2 to 0.7 eV under the highest, and with nitrogen can put it further. Its conduction edge passes over up to as many empty levels that are spread over fewer than ten atoms.", "run_times": ["r²SCAN and HSE06 on the channel's crystal in our DFT code (8 atoms): 120 s on 16 vCPUs (Intel Xeon).", "melt, quench and vibrations of the glass with PET-MAD, 6 runs (100 atoms): 1,590 to 1,985 s each on 4 vCPUs (AMD EPYC).", "r²SCAN relaxation of the glass in our DFT code, 6 runs (100 atoms): 165 to 435 s each on 16 vCPUs (AMD EPYC, Intel Xeon).", "levels of the glass in our DFT code, once with HSE06 and twice with dielectric-dependent PBE0, 6 runs (100 atoms): 236 to 501 s each on 16 vCPUs (AMD EPYC).", "melt and quench of the insulator on the channel with PET-MAD, 10 runs (211 atoms): 512 to 1,858 s each on 16 vCPUs (AMD EPYC, Intel Xeon).", "r²SCAN relaxation of the stack in our DFT code, 10 runs (211 atoms): 133 to 450 s each on 16 vCPUs (AMD EPYC, Intel Xeon)."]}